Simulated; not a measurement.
{"formula": "LaAuSn", "space_group": "F-43m", "property": "Raman spectrum", "method": {"name": "harmonic modes at Γ, from force constants, Born charges and Raman tensors by perturbation theory in r²SCAN, with Placzek's formula for a powder's areas at 532 nm and 300 K, off resonance", "program": "The DFT code, with our own scripts for the modes, their symmetries and their areas", "known_error": "In our tests on 40 insulators, half of 110 measured Raman lines were met within 1.4%, and nine in ten within 7%."}, "notes": ["Strongest means of largest area. Widths aren't calculated, and a narrow line may stand taller.", "Polar modes are given at their transverse frequencies, with only the Raman area that is scattered within about 15 cm⁻¹ of those. Their longitudinal and oblique waves scatter at other frequencies, and are left out of the lines, the total and the shares.", "Stability away from Γ wasn't calculated.", "The values leave out spin–orbit coupling.", "The remaining notes are on the crystal's structure and ground state.", "The ground state's two gaps alone don't show whether spin–orbit coupling has inverted the bands.", "In an intermetallic compound, boride, carbide or silicide of a transition metal, the gap in r²SCAN can be too wide as well as too narrow.", "With spin–orbit coupling a gap in r²SCAN is usually too narrow, unless the bands are inverted, so it needn't be nearer the real one than the gap without."], "caution": "Some of these results are doubtful; see the notes after them.", "structure": {"cell": {"a": 6.967}, "sites": [["La", "4a", 0, 0, 0], ["Au", "4c", 0.25, 0.25, 0.25], ["Sn", "4b", 0.5, 0.5, 0.5]], "relaxed_in": "r²SCAN", "starting_structure": "a calculated one from the Open Quantum Materials Database"}, "values": {"lines_allowed_by_symmetry": 2, "strongest_line_cm-1": null, "strongest_line_percent_of_area": null, "strongest_line_efficiency_1e-9_per_cm_per_sr": null, "total_efficiency_1e-9_per_cm_per_sr": null, "lines": [{"frequency_cm-1": 104, "symmetry": "T2", "area_percent_of_strongest": null, "kinetic_energy_and_motion": "Au 52%, Sn 41%"}, {"frequency_cm-1": 136, "symmetry": "T2", "area_percent_of_strongest": null, "kinetic_energy_and_motion": "La 62%, Sn 33%"}], "optical_modes_by_where_symmetry_allows_them": {"Raman and infrared": "2T2"}, "mean_electronic_permittivity": 25.68}, "ground_state": {"method": "r²SCAN", "program": "dft", "energy_above_hull_meV_per_atom": 0, "magnetic_order": "none"}, "notes_on_the_results": {"notes": ["In r²SCAN the crystal has almost no gap, so any laser would be in resonance.", "In r²SCAN the least direct gap is only 0.36 eV, under our limit of 0.7 eV, below which a response of third order depends strongly on the gap, and may not be converged. So the lines' areas are unsettled, and nothing that rests on them counts as a value.", "By the unsettled areas, the line of largest area, at 104 cm⁻¹ and of symmetry T2, has an efficiency of 44146 × 10⁻⁹ per cm and steradian, and 59% of the area of all the transverse lines. Together, they have 74592 × 10⁻⁹ per cm and steradian.", "The line at 136 cm⁻¹ is 69% as strong as the strongest, so the calculation's error could make them change places.", "With a least direct gap of only 0.36 eV in r²SCAN, the Raman strengths are rough, and in our test a gap of 1.2 eV gave ZnO the wrong strongest line. They grow fast as a gap narrows, so any error in the gap shows in them, and a laser of 2.33 eV that is near the real gap, or above it, gives other strengths, by resonance."]}, "run_times": {"this_property": ["r²SCAN DFPT Γ-point phonons, permittivity and Born charges with their ground state (3 atoms, 432 k-points, 22×22×22 k-mesh for the density and further k-points of its own for the field's response): 43 s on 4 vCPUs (AMD EPYC).", "r²SCAN DFPT Raman tensors and χ⁽²⁾ with their ground state (3 atoms, 5×5×5 k-mesh, 9×9×9 k-mesh for the density and further k-points of its own for the field's response): 2.6 min on 16 vCPUs (AMD EPYC).", "Together these used 45 vCPU-minutes."]}}